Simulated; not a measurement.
{"defect": "interstitial O", "place": "1.0 Å into the Ge from interface 2, the lower (001) face of Ge under Al₂O₃", "stack": "Al₂O₃ on Ge(001)", "series": ["interstitial O in a stack of Al₂O₃ on Ge(001), by its depth at interface 2, the lower (001) face of Ge under Al₂O₃"], "model": "The clean cell has 242 atoms and is 11.4 × 11.4 Å in the plane. It repeats 17 Å of Ge and 13 Å of amorphous Al₂O₃, with no vacuum. The cell is a periodic stack of 17 Å of Ge(001), at its own r²SCAN lattice in the plane, and 13 Å of amorphous Al₂O₃, of about 3.1 g/cm³. The channel's two faces have 25 Ge–O and 4 Ge–H bonds, and 2 Ge–Ge between their own atoms. The film has just enough oxygen to close every shell. The learned potentials NEP89 and PET-MAD melted the film and cooled it over about 140 ps, with restraints that kept the faces' chosen bonds, the layers and a small dipole, and kept it from crystallising. It was chosen from several such quenches for a clean gap and a weak field in the channel, in r²SCAN. r²SCAN made and undid 12 defects in it, to let it settle, and relaxed its atoms and its period. A real interface has many local structures, and this is only one model. ", "method": "Plane-wave PAW DFT in our DFT code, with waves that fade out about a cutoff of 510 eV and end at 561, the one k-point (¼, ¼, ¼) and 0.01 eV of Gaussian smearing. The meta-GGA r²SCAN and the screened hybrid HSE06 each relaxed all the atoms, at a fixed lattice. The learned potential PET-MAD, which knows no charge, relaxed 78 starts near this site and proposed 32 forms. Rough neutral single points, and then the relaxed states' orbitals, suggested which charges could be stable with the Fermi level between about -1.6 and 2.5 eV on HSE06's scale below. No charge past ±4 was tried, nor past ±2 in a cell that differs from the clean one only by an O atom or an added H. r²SCAN relaxed the likeliest forms, and some that were built by rule, with the charge +1, 0, −1 or −2. In each charge that it held, it also relaxed any new form among the lowest two that another learned potential found from those forms and 32 or more distortions. That search had two rounds, whose starts and forms are counted together, repeats included. The second had more and other distortions, and handed up to twice as many forms to r²SCAN. In the end each charge's Gaussian was moved across the layers from the defect's centre, by its fitted dipole over that charge and by 4 Å at most. The dipole was fitted again there, and that correction is the one used unless it gave a lower energy. The forms were then ranked again. HSE06 relaxed the lowest of them and further starts, with the charge +1, 0, −1 or −2. Each charge's lowest state was then solved again, in every functional, with a free spin and a search for lower electronic states. A charge counts only if it stays at the defect. Its periodic images are removed by this study's own solution of Komsa and Pasquarello's model, with a Gaussian charge and a fitted dipole between layers of calculated permittivity, lined up at the far atoms. As a check, HSE06 relaxed each state again in a cell of twice the area, without that search. A layer's band edges are calculated apart, in the same functional on a k-mesh, and lined up by the potential at its inner atoms. They are the bulk material's, and lack a thin layer's confinement, though a monolayer's are those of the lone sheet. A crystal's have r²SCAN's shift from spin–orbit coupling, which nothing else has, and a glass's lie in the tails of its bands. No energy has vibrations or temperature.", "known_errors": "Against 10 measured levels of dangling bonds at Si and SiC under SiO₂, HSE06 was 0.58 eV off on average (28% of the gap). That failed our check, as it did no better between like cases than predicting no change. On Si its +1/0 levels were on average 0.31 eV too low (28%), and its 0/−1 levels 0.13 eV too high (12%). On SiC those of a C adatom over a second-layer C, which may not be the measured centre, were 2.01 eV too high (62%). Against 46 measured levels of main-group defects in bulk crystals, placed in the middle of such stacks' channels, HSE06 gave a value for 43, and was 0.13 eV off on average (7% of the gap). That missed our marks, but beat predicting no change between like cases. Against 24 measured levels of transition metals placed likewise, HSE06 was 0.18 eV off on average (13% of the gap). That passed our check. Against 9 measured levels in insulators, which are less surely assigned, HSE06 gave a value for 7, and was 0.54 eV off on average (8% of the insulator's calculated gap), mostly too low. That missed our marks, but beat predicting no change between like cases. Against 36 measured valence offsets at insulators, HSE06 was 0.73 eV off on average (36% of their size), mostly too low. That missed our marks, but beat predicting no change between like cases. HSE06's isotropic hyperfine couplings were a median of 22% from 9 measured ones. That missed our marks, but beat predicting no change between like cases. This stack's HSE06 barrier for holes from Ge into amorphous Al₂O₃, as a mean over its interfaces, is 0.90 eV (28%) under one laboratory's measurement. A 4×4 k-mesh moved r²SCAN's formation energies of seven defects by up to 0.03 eV (about 1%) in a stack on Si that is 12 Å wide, and a Si vacancy's by 0.18 eV (about 5%) in one of 11 Å. The search for forms had one round unless the method says two, and it can miss a lower one, above all in a glass. After one round, a harder search put some charge over 0.1 eV lower in r²SCAN in 18 of 70 random defects, by 0.55 eV on average (19% of those formation energies) and up to 1.3. After two, a third round did so in 8 of 50 others, by 0.47 eV on average (23% of those formation energies) and up to 1.0. A state with fewer than two unpaired electrons had our DFT code's light search for lower electronic states, and its standard one lowered none of 180 such states. In 139 defects, VASP's r²SCAN levels on the same structures differed by 0.02 eV on average (0.8% of the first layer's HSE06 gap).", "notes": ["In HSE06 these atoms have left their sites in the clean stack, by up to 2.1 Å: in charge −1 and −2, Ge7. The energies and levels of such a charge include that rearrangement.", "In HSE06's charge −1 and −2 the defect's rebonding has left Ge1 short of a bond, about 5 Å away and 0.6 Å into the Ge from interface 2, the lower (001) face of Ge under Al₂O₃. In HSE06's charge −1 and −2 the defect's rebonding has left Ge16 short of a bond, about 6 Å away and 1.9 Å into the Ge from interface 2, the lower (001) face of Ge under Al₂O₃. A carrier on such an atom counts as staying at the defect, but the place given doesn't follow it there.", "In HSE06's charge 0 the added atom has displaced one of the stack's own, which leaves O109 as the interstitial. The place given is that one's, but the near atoms are centred on the added atom.", "In HSE06's charge −1 and −2 the added atom has pushed one of the stack's own over 2 Å away. The place given is the added atom's, and the trap may lie several Å from it.", "A cell of twice the area moves HSE06's energy of charge 0 by +0.24 eV, −1 by +0.29 eV and −2 by +0.21 eV, so the values aren't converged to better than that.", "The defect may have further levels in its own layer's wider gap, since a charge whose orbital lies in the bands of Ge can't be kept on it here.", "In charge −1 it lies 0.9 Å into the amorphous Al₂O₃ from interface 2, the lower (001) face of Ge under Al₂O₃.", "In charge −2 it lies 0.9 Å into the amorphous Al₂O₃ from interface 2, the lower (001) face of Ge under Al₂O₃.", "At a level outside the gap of Ge, one of the two charges would in time give its carrier to those bands. It stays at the defect here, since this thin cell's gap is wider or its own atoms hold it."], "conventions": "Edges, levels and orbitals count from each functional's own valence edge of Ge, where that layer comes nearest to the defect. A formation energy has the Fermi level there, and exchanges atoms with O₂ molecules. Atoms keep their numbers in the clean stack. The near atoms' places count from the defect's centre, with z across the layers. Each is at its periodic image nearest that, so a bond may cross the cell's edge. An IAO charge is an atom's charge in our DFT code's intrinsic atomic orbitals. A distortion includes any shift of whole layers against each other, which so small a cell can exaggerate.", "band_edges_eV": {"HSE06": {"Ge": {"valence": 0.0, "conduction": 0.67}, "amorphous Al₂O₃": {"valence": -2.26, "conduction": 3.18}}, "HISS": {"Ge": {"valence": 0.0, "conduction": 0.93}, "amorphous Al₂O₃": {"valence": -2.7, "conduction": 3.81}}, "TASK": {"Ge": {"valence": 0.0, "conduction": 0.73}, "amorphous Al₂O₃": {"valence": -1.77, "conduction": 4.34}}, "r²SCAN": {"Ge": {"valence": 0.0}, "amorphous Al₂O₃": {"valence": -1.65, "conduction": 2.73}}, "G₀W₀ from HSE06, in the bulk crystal, on HSE06's scale, with no like correction to the defect's levels": {"known_error": "G₀W₀'s edges aren't shown to be better than the hybrids'.", "Ge": {"valence": -0.51, "conduction": 0.27}}}, "lowest held charges as the Fermi level rises through the gap of Ge": {"HSE06": ["0"], "HISS": ["0"], "r²SCAN": ["0"]}, "charge_transition_levels": [{"charges": "0/−1", "eV": {"HSE06": 1.95, "HISS": 2.44, "TASK": 2.13, "r²SCAN": 1.55}, "against Ge": {"over the conduction edge": ["HSE06", "HISS", "TASK", "r²SCAN"]}, "in_HSE06": {"both_charges_can_be_the_lowest": false, "mass_weighted_distortion_angstrom_root_u": 28.2, "note": "The two charges differ in their bonds, so the distortion and any relaxation energy include that rebonding, which may have a barrier.", "from the edges of Ge, eV": {"over_valence": 1.95, "under_conduction": -1.29}, "from the edges of amorphous Al₂O₃, eV": {"over_valence": 4.21, "under_conduction": 1.23}, "at the fixed atoms of charge −1": {"vertical_level_eV": 0.04, "relaxation_energy_eV": 1.91}, "eV in a cell of twice the area": 2.0}}, {"charges": "0/−2", "against Ge": {"over the conduction edge": ["HSE06", "HISS", "TASK", "r²SCAN"]}, "in_HSE06": {"both_charges_can_be_the_lowest": true, "mass_weighted_distortion_angstrom_root_u": 28.9, "note": "The two charges differ in their bonds, so the distortion and any relaxation energy include that rebonding, which may have a barrier.", "from the edges of Ge, eV": {"under_conduction": -0.58}, "from the edges of amorphous Al₂O₃, eV": {"over_valence": 3.5, "under_conduction": 1.93}, "eV in a cell of twice the area": 1.23}}, {"charges": "−1/−2", "against Ge": {"in the gap": ["HSE06", "HISS", "TASK"], "over the conduction edge": ["r²SCAN"]}, "in_HSE06": {"both_charges_can_be_the_lowest": false, "mass_weighted_distortion_angstrom_root_u": 3.0, "from the edges of Ge, eV": {"under_conduction": 0.12}, "from the edges of amorphous Al₂O₃, eV": {"over_valence": 2.8, "under_conduction": 2.64}, "at the fixed atoms of charge −1": {"vertical_level_eV": 0.72, "relaxation_energy_eV": 0.17}, "eV in a cell of twice the area": 0.46}}], "charge_states": [{"charge": "0", "formation_energy_eV": {"HSE06": -2.03, "HISS": -2.29, "r²SCAN": -2.18}, "in_HSE06": {"net_spin_moment_mu_B": 0, "atoms": [{"atom": "O243", "bonds_angstrom": {"Ge7": 1.814, "Ge8": 1.832, "Al148": 2.113}, "bond_angles_degrees": [90.4, 132.8, 136.0], "iao_charge": -0.78}, {"atom": "Ge7", "bonds_angstrom": {"O109": 1.719, "O117": 1.795, "O243": 1.814, "Ge15": 2.37}, "bond_angles_degrees": [88.0, 97.5, 109.2, 110.4, 120.3, 126.8], "iao_charge": 1.22, "iao_charge_in_the_clean_stack": 0.84}, {"atom": "Ge16", "bonds_angstrom": {"O109": 1.782, "Ge6": 2.401, "Ge21": 2.408, "Ge24": 2.434}, "bond_angles_degrees": [94.3, 97.8, 103.0, 116.1, 118.3, 126.5], "iao_charge": 0.44, "iao_charge_in_the_clean_stack": -0.06}, {"atom": "Ge8", "bonds_angstrom": {"O118": 1.768, "O243": 1.832, "Ge14": 2.429, "Ge11": 2.448}, "bond_angles_degrees": [102.0, 103.0, 106.3, 112.6, 112.8, 119.7], "iao_charge": 0.9, "iao_charge_in_the_clean_stack": 0.89}, {"atom": "O109", "bonds_angstrom": {"Ge7": 1.719, "Ge16": 1.782}, "bond_angles_degrees": [137.4], "iao_charge": -0.81, "iao_charge_in_the_clean_stack": -0.77}, {"atom": "Al148", "bonds_angstrom": {"O139": 1.763, "O215": 1.773, "O117": 1.795, "O138": 1.83, "O243": 2.113}, "iao_charge": 1.33, "iao_charge_in_the_clean_stack": 1.33}], "new_bonds_angstrom": {"Ge7–O243": 1.81, "Ge8–O243": 1.83, "Ge16–O109": 1.78, "Al148–O243": 2.11}, "broken_bonds_angstrom": {"Ge7–Ge16": 3.26, "Ge8–O109": 4.05, "O109–Al148": 3.74}, "largest_move_of_a_host_atom_angstrom": {"within 5 Å": 2.87, "beyond": 0.24}, "included_correction_for_periodic_images_eV": 0.0, "near_atoms_angstrom": {"O243": [0.0, 0.0, 0.0], "Ge7": [-1.09, 0.63], "Ge8": [1.36, 0.91, 0.82], "Al148": [-0.51, -0.51, -1.99], "O117": [-1.67, -1.53, -1.07], "O139": [1.22, -0.3, -2.22], "O118": [2.29, 1.56, -0.54], "O109": [-0.64, -2.6, 1.11], "O215": [-1.55, 0.8, -2.59], "Al213": [1.79, 1.36, -2.42], "Ge15": [-2.7, 0.13, 2.11], "Ge14": [0.32, 2.65, 2.16], "O127": [2.54, -2.3], "O110": [-2.17, 2.88, -0.1], "Ge11": [3.08, -0.33, 2.05], "O138": [-0.44, -1.57, -3.48], "Ge23": [-1.08, 1.26, 3.58], "Ge16": [-3.19, 2.33], "Ge24": [1.73, -1.55, 3.66], "Ge6": [2.19, -4.0, 0.81], "Ge21": [-1.11, -4.51, 3.51]}}, "change of HSE06's formation energy in a cell of twice the area, eV": 0.24, "higher_forms_without_the_electronic_search": {"r²SCAN": [{"eV_higher": 0.2, "net_spin_moment_mu_B": 0, "new_bonds_angstrom": {"Ge7–O243": 1.82, "Ge8–O243": 1.85, "Ge15–O109": 1.8, "Al148–O243": 2.22}, "broken_bonds_angstrom": {"Ge7–Ge15": 3.16, "Ge8–O109": 4.25, "O109–Al148": 3.99}}, {"eV_higher": 0.25, "net_spin_moment_mu_B": 0, "new_bonds_angstrom": {"Ge7–O243": 1.85, "Ge8–O243": 1.82, "Ge11–O109": 1.79, "Al148–O243": 1.96}, "broken_bonds_angstrom": {"Ge7–O109": 3.34, "Ge8–Ge11": 3.29, "O109–Al148": 4.47}}, {"eV_higher": 1.45, "net_spin_moment_mu_B": 0, "new_bonds_angstrom": {"Ge4–O243": 1.76, "Ge7–O181": 1.89, "Ge7–O243": 1.74, "Ge10–Ge15": 2.62}, "broken_bonds_angstrom": {"Ge1–Ge10": 3.25, "Ge4–Ge15": 3.65, "Ge7–Ge16": 4.56, "Ge7–O109": 2.69}}, {"net_spin_moment_mu_B": 0, "new_bonds_angstrom": {"Ge4–O243": 1.83, "Ge7–O243": 1.89, "Ge10–Ge15": 2.59, "Ge16–O109": 1.96, "O112–Al183": 2.09, "Al148–O243": 1.93}, "broken_bonds_angstrom": {"Ge4–Ge10": 3.66, "Ge7–Ge15": 3.17, "Ge7–Ge16": 3.06, "O109–Al148": 3.27}}, {"eV_higher": 3.48, "net_spin_moment_mu_B": 0, "new_bonds_angstrom": {"Al148–O243": 1.82, "O163–Al195": 2.16, "Al201–O243": 1.86, "O215–O243": 1.48}, "broken_bonds_angstrom": {"Al201–O215": 2.89}}, {"eV_higher": 3.83, "net_spin_moment_mu_B": 0, "new_bonds_angstrom": {"O109–O243": 1.49, "Al148–O243": 1.89}, "broken_bonds_angstrom": {"O109–Al148": 2.57}}, {"eV_higher": 3.9, "net_spin_moment_mu_B": 0, "new_bonds_angstrom": {"O127–O243": 1.47, "Al201–O243": 1.84, "Al213–O243": 1.78}, "broken_bonds_angstrom": {"O127–Al201": 2.61, "O127–Al213": 2.75}}, {"eV_higher": 4.19, "net_spin_moment_mu_B": 0, "new_bonds_angstrom": {"O127–O243": 1.51, "Al201–O243": 1.88}}, {"eV_higher": 4.41, "net_spin_moment_mu_B": 0, "new_bonds_angstrom": {"Ge8–O243": 2.23, "O127–O243": 1.51, "Al148–O243": 2.04}, "broken_bonds_angstrom": {"O109–Al148": 2.63, "O127–Al176": 2.57}}]}}, {"charge": "−1", "formation_energy_eV": {"HSE06": -0.07, "HISS": 0.16, "r²SCAN": -0.63}, "in_HSE06": {"net_spin_moment_mu_B": 1, "atoms": [{"atom": "O243", "bonds_angstrom": {"Ge7": 1.733, "Ge4": 1.757}, "bond_angles_degrees": [129.5], "iao_charge": -0.78}, {"atom": "Ge1", "bonds_angstrom": {"O111": 1.745, "O108": 1.978, "Ge9": 2.594}, "bond_angles_degrees": [99.4, 107.1, 108.5], "iao_charge": 0.69, "iao_charge_in_the_clean_stack": 0.87}, {"atom": "Ge10", "bonds_angstrom": {"Ge18": 2.472, "Ge4": 2.502, "Ge15": 2.586, "Ge19": 2.587}, "bond_angles_degrees": [91.4, 100.5, 104.4, 107.2, 109.5, 138.5], "iao_charge": -0.03, "iao_charge_in_the_clean_stack": -0.06}, {"atom": "Ge4", "bonds_angstrom": {"H114": 1.509, "O243": 1.757, "O110": 1.775, "Ge10": 2.502}, "bond_angles_degrees": [95.7, 102.4, 106.8, 109.5, 118.8, 120.6], "iao_charge": 0.97, "iao_charge_in_the_clean_stack": 0.64}, {"atom": "Ge15", "bonds_angstrom": {"Ge20": 2.426, "Ge7": 2.437, "Ge23": 2.46, "Ge10": 2.586}, "bond_angles_degrees": [96.7, 102.9, 106.3, 110.7, 118.8, 118.8], "iao_charge": -0.04, "iao_charge_in_the_clean_stack": -0.06}, {"atom": "Ge7", "bonds_angstrom": {"O243": 1.733, "O117": 1.822, "O181": 1.89, "Ge15": 2.437}, "bond_angles_degrees": [82.2, 94.7, 105.1, 106.3, 118.1, 140.6], "iao_charge": 1.2, "iao_charge_in_the_clean_stack": 0.84}, {"atom": "Ge16", "bonds_angstrom": {"Ge24": 2.456, "Ge6": 2.462, "Ge21": 2.47}, "bond_angles_degrees": [92.6, 101.5, 110.5], "iao_charge": -0.1, "iao_charge_in_the_clean_stack": -0.06}, {"atom": "O109", "bonds_angstrom": {"Ge8": 1.748, "Al148": 1.846}, "bond_angles_degrees": [133.1], "iao_charge": -0.85, "iao_charge_in_the_clean_stack": -0.77}], "new_bonds_angstrom": {"Ge4–O243": 1.76, "Ge7–O181": 1.89, "Ge7–O243": 1.73, "Ge10–Ge15": 2.59}, "broken_bonds_angstrom": {"Ge1–Ge10": 3.3, "Ge4–Ge15": 3.64, "Ge7–Ge16": 4.18, "Ge7–O109": 2.71}, "largest_move_of_a_host_atom_angstrom": {"within 5 Å": 2.11, "beyond": 0.31}, "hirshfeld_spins": {"Ge16": 0.22, "Ge1": 0.2, "Ge9": 0.14, "Ge6": 0.05}, "hyperfine_couplings_MHz": [{"atom": "Ge1", "isotope": "Ge-73", "isotropic": -82.6, "principal_values": [-105.8, -72.0, -70.1]}, {"atom": "Ge16", "isotope": "Ge-73", "isotropic": -47.0, "principal_values": [-70.5, -35.7, -34.7]}, {"atom": "Ge9", "isotope": "Ge-73", "isotropic": 11.8, "principal_values": [-8.8, 21.7, 22.4]}, {"atom": "Ge6", "isotope": "Ge-73", "isotropic": 16.1, "principal_values": [6.6, 20.0, 21.8]}], "localised_orbitals": [{"eV": 0.76, "spin": "down", "filling": 0.0, "share_on_the_near_atoms": 0.69, "largest_shares": {"Ge1": 0.16, "Ge16": 0.16, "Ge9": 0.13, "Ge6": 0.06}}], "included_correction_for_periodic_images_eV": 0.05, "near_atoms_angstrom": {"O109": [-0.11, 0.17, -0.05], "Ge8": [1.27, 0.88, 0.74], "Al148": [-0.4, -0.48, -1.76], "O117": [-1.74, -1.47, -1.02], "O139": [1.34, -0.33, -2.15], "Ge7": [-2.75, -0.43, 0.09], "O118": [2.39, 1.52, -0.51], "O215": [-1.34, 0.76, -2.67], "Al213": [1.89, 1.34, -2.36], "O243": [-3.08, 1.03], "Ge14": [0.27, 2.64, 2.06], "Ge16": [0.18, -2.74, 1.97], "O127": [0.64, 2.56, -2.26], "Ge11": [2.99, -0.35, 2.04], "O138": [-3.34], "Ge15": [-2.96, 0.17, 2.44], "Ge23": [-1.05, 3.56], "O110": [-2.23, 3.47, -0.4], "Ge24": [1.69, -1.69, 3.6], "Ge6": [2.04, -3.86, 0.8], "O181": [-4.16, -0.71], "Ge4": [-3.74, 2.55, -0.21], "Ge10": [-4.61, 2.13, 2.1], "Ge21": [-1.04, -4.34, 3.39], "Ge20": [-4.06, -1.7, 3.53], "O111": [4.46, 3.57], "H114": [-4.62, 3.16, -1.27], "Ge19": [4.62, 1.16, 3.22], "Ge18": [-3.77, 4.03, 3.43], "Ge9": [3.12, 5.63, 1.98], "Ge1": [5.12, 4.63, 0.67], "O108": [-5.48, -5.32, -0.5]}}, "change of HSE06's formation energy in a cell of twice the area, eV": 0.29, "higher_forms_without_the_electronic_search": {"HSE06": [{"eV_higher": 0.07, "net_spin_moment_mu_B": 1, "new_bonds_angstrom": {"Ge4–O243": 1.75, "Ge7–O243": 1.75, "Ge10–Ge15": 2.6}, "broken_bonds_angstrom": {"Ge1–Ge10": 3.37, "Ge4–Ge15": 3.61, "Ge7–Ge16": 3.66}}], "r²SCAN": [{"eV_higher": 0.06, "net_spin_moment_mu_B": 1, "new_bonds_angstrom": {"Ge4–O243": 1.76, "Ge7–O243": 1.76, "Ge10–Ge15": 2.6}, "broken_bonds_angstrom": {"Ge1–Ge10": 3.34, "Ge4–Ge15": 3.61, "Ge7–Ge16": 3.69}}, {"eV_higher": 0.25, "net_spin_moment_mu_B": 1, "new_bonds_angstrom": {"Ge4–O243": 1.82, "Ge7–O243": 1.98, "Al148–O243": 1.91}, "broken_bonds_angstrom": {"Ge4–Ge10": 3.3, "O109–Al148": 3.04}}]}}, {"charge": "−2", "in_HSE06": {"net_spin_moment_mu_B": 0, "atoms": [{"atom": "O243", "bonds_angstrom": {"Ge7": 1.734, "Ge4": 1.765}, "bond_angles_degrees": [127.4], "iao_charge": -0.78}, {"atom": "Ge1", "bonds_angstrom": {"O111": 1.78, "O108": 2.024, "Ge9": 2.577}, "bond_angles_degrees": [97.6, 103.8, 105.3], "iao_charge": 0.56, "iao_charge_in_the_clean_stack": 0.87}, {"atom": "Ge10", "bonds_angstrom": {"Ge18": 2.468, "Ge4": 2.491, "Ge15": 2.554, "Ge19": 2.59}, "bond_angles_degrees": [92.2, 100.9, 103.5, 108.3, 109.6, 138.1], "iao_charge": -0.03, "iao_charge_in_the_clean_stack": -0.06}, {"atom": "Ge4", "bonds_angstrom": {"H114": 1.511, "O243": 1.765, "O110": 1.777, "Ge10": 2.491}, "bond_angles_degrees": [95.2, 102.2, 107.1, 108.6, 119.8, 120.7], "iao_charge_in_the_clean_stack": 0.64}, {"atom": "Ge15", "bonds_angstrom": {"Ge20": 2.424, "Ge7": 2.444, "Ge23": 2.462, "Ge10": 2.554}, "bond_angles_degrees": [96.1, 102.7, 106.2, 111.6, 118.3, 119.3], "iao_charge": -0.03, "iao_charge_in_the_clean_stack": -0.06}, {"atom": "Ge7", "bonds_angstrom": {"O243": 1.734, "O117": 1.824, "O181": 1.897, "Ge15": 2.444}, "bond_angles_degrees": [82.2, 94.1, 105.2, 106.5, 118.2, 140.4], "iao_charge": 1.19, "iao_charge_in_the_clean_stack": 0.84}, {"atom": "Ge16", "bonds_angstrom": {"Ge24": 2.473, "Ge6": 2.484, "Ge21": 2.489}, "bond_angles_degrees": [87.8, 97.2, 102.7], "iao_charge": -0.15, "iao_charge_in_the_clean_stack": -0.06}, {"atom": "O109", "bonds_angstrom": {"Ge8": 1.751, "Al148": 1.835}, "bond_angles_degrees": [134.1], "iao_charge": -0.86, "iao_charge_in_the_clean_stack": -0.77}], "new_bonds_angstrom": {"Ge4–O243": 1.76, "Ge7–O181": 1.9, "Ge7–O243": 1.73, "Ge10–Ge15": 2.55}, "broken_bonds_angstrom": {"Ge1–Ge10": 3.3, "Ge4–Ge15": 3.64, "Ge7–Ge16": 4.01, "Ge7–O109": 2.73}, "largest_move_of_a_host_atom_angstrom": {"within 5 Å": 2.12, "beyond": 0.49}, "included_correction_for_periodic_images_eV": 0.18, "near_atoms_angstrom": {"O109": [-0.11, 0.19, -0.06], "Ge8": [1.28, 0.88, 0.76], "Al148": [-0.4, -1.74], "O117": [-1.75, -1.46, -1.02], "O139": [1.34, -0.32, -2.15], "Ge7": [-2.77, -0.43, 0.09], "O118": [2.39, 1.53, -0.51], "O215": [-1.33, 0.77, -2.68], "Ge16": [0.06, -2.61, 1.91], "Al213": [1.88, 1.35, -2.34], "O243": [-3.1, 1.01, -0.81], "Ge14": [0.29, 2.64, 2.09], "O127": [0.63, 2.57, -2.26], "Ge11": [3.0, -0.36, 2.05], "O138": [-3.34], "Ge15": [-2.97, 0.15, 2.45], "Ge23": [-1.04, 1.22, 3.56], "O110": [-2.18, 3.43, -0.39], "Ge24": [-1.72, 3.57], "Ge6": [1.96, -3.85, 0.89], "O181": [-4.17, -1.42, -0.71], "Ge4": [-3.71, 2.54, -0.18], "Ge10": [-4.58, 2.1, 2.11], "Ge21": [-0.99, -4.32, 3.37], "Ge20": [-4.05, -1.73, 3.53], "H114": [-4.6, 3.18, -1.23], "Ge19": [4.63, 1.16, 3.22], "O111": [4.49, 3.58, -0.62], "Ge18": [-3.75, 4.03, 3.42], "Ge9": [3.13, 5.57, 1.87], "Ge1": [5.19, 4.6, 0.66], "O108": [-5.49, -5.26, -0.53]}}, "change of HSE06's formation energy in a cell of twice the area, eV": 0.21, "higher_forms_without_the_electronic_search": {"r²SCAN": [{"eV_higher": 0.25, "net_spin_moment_mu_B": 0, "new_bonds_angstrom": {"Ge4–O243": 1.81, "Ge7–O243": 2.07, "Al148–O243": 1.87}, "broken_bonds_angstrom": {"Ge4–Ge10": 3.19, "O109–Al148": 3.01}}, {"eV_higher": 0.6, "net_spin_moment_mu_B": 0, "new_bonds_angstrom": {"Ge8–O243": 1.78, "Al148–O243": 1.84}, "broken_bonds_angstrom": {"O109–Al148": 3.02}}]}}], "to_add_to_HSE06's_formation_energies_eV": {"with O from amorphous Al₂O₃ that is in equilibrium with the element Al": 5.0}, "charges_tried_and_not_held": {"HSE06": {"+1": "a hole lay in the stack's own filled states, wholly or in part"}, "r²SCAN": {"+1": "a hole lay in the stack's own filled states, wholly or in part"}}, "agreement_of_the_functionals": {"formation_energies_of_one_sign": "1 of 3"}, "run_times": ["r²SCAN relaxation in our DFT code, 10 runs (242 to 243 atoms): 102 to 1,099 s each on 16 vCPUs (AMD EPYC, AMD EPYC 9755, Intel Xeon).", "search of the defect's forms with the learned potential PET-MAD, 2 runs (243 atoms): 355 to 403 s each on 16 vCPUs (AMD EPYC, Intel Xeon).", "r²SCAN single point with a search for lower states in our DFT code (242 atoms): 150 s on 16 vCPUs (AMD EPYC).", "r²SCAN rough single points on the proposed forms in our DFT code, 8 runs (243 atoms): 153 to 232 s each on 16 vCPUs (AMD EPYC, AMD EPYC 9755, Intel Xeon).", "r²SCAN relaxation in our DFT code, 17 runs (242 to 243 atoms): 13 to 23 s each on one H100.", "relaxations with a learned potential, and not DFT, 4 runs (243 atoms): 5 to 19 s each on one shared H100.", "r²SCAN single point with a search for lower states in our DFT code, 4 runs (243 atoms): 14 to 18 s each on one H100.", "HSE06 relaxation in our DFT code (242 atoms): 231 s on 32 vCPUs (AMD EPYC).", "HSE06 single point with a search for lower states in our DFT code, 6 runs (242 to 243 atoms): 45 to 51 s each on one H100.", "HSE06 relaxation in our DFT code, 10 runs (243 to 485 atoms): 19 to 149 s each on one H100.", "HISS single point with a search for lower states in our DFT code, 3 runs (243 atoms): 60 to 71 s each on one H100.", "HISS single point with a search for lower states in our DFT code (242 atoms): 83 s on one H200.", "TASK single point with a search for lower states in our DFT code, 3 runs (243 atoms): 14 to 16 s each on one H100.", "TASK single point with a search for lower states in our DFT code (242 atoms): 160 s on 16 vCPUs (AMD EPYC)."]}